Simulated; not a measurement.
{"formula": "AgC6F5", "space_group": "Cmcm", "property": "point defect", "of": {"defect": "F vacancy", "site": ["F", "8g", 0.245, 0.1619, 0.25]}, "method": {"name": "DD-RSH-CAM supercell at one k-point, with the atoms held where r²SCAN+rVV10 left them after a search in PBEsol, and corrected for its size", "program": "VASP 6.6.1, with our DFT code for the band gap and the permittivities, and pydefect 0.10.1 for the correction", "known_error": "Seven anion vacancies' levels were 0.2 eV from measured ones on average."}, "notes": ["Only the nearest neighbours are listed, so longer bonds may be left out.", "In our tests on seven alkali halides, DD-RSH-CAM's gap was within 0.45 eV of the measured one in five, and 0.8 and 1.3 eV too wide in the two fluorides. So this gap may be too wide, and levels may lie nearer one edge or both than is given.", "The remaining notes are on the crystal's structure and ground state.", "r²SCAN+rVV10 puts Cu's and Ag's filled d levels too high, so such a compound's gap is typically 1 to 2 eV too narrow, and can close."], "caution": "Some of these results are doubtful; see the notes after them.", "values": {"host_band_gap_eV": 5.83, "stable_charges": [1, 0, -1], "further_charges_may_be_stable": true, "transition_levels": [{"charges": "+1/0", "above_valence_band_eV": 0.57, "below_conduction_band_eV": 5.26}, {"charges": "0/-1", "above_valence_band_eV": 4.31, "below_conduction_band_eV": 1.53}]}, "structure": {"cell": {"a": 9.677, "b": 11.279, "c": 5.517}, "sites": [["Ag", "4a", 0, 0, 0], ["C", "4c", 0, 0.1503, 0.25], ["C", "4c", 0, 0.4008, 0.25], ["C", "8g", 0.1216, 0.2168, 0.25], ["C", "8g", 0.1239, 0.3393, 0.25], ["F", "4c", 0, 0.5186, 0.25], ["F", "8g", 0.2429, 0.3996, 0.25], ["F", "8g", 0.245, 0.1619, 0.25]], "relaxed_in": "r²SCAN+rVV10", "starting_structure": "a measured one from the Crystallography Open Database"}, "ground_state": {"method": "r²SCAN+rVV10", "program": "our DFT code", "energy_above_hull_meV_per_atom": 391, "magnetic_order": "none"}, "notes_on_the_results": {"notes": ["Charges from +3 to −1 were calculated, in a supercell of 96 atoms whose images lie 11.0 Å apart. There, at one mean-value k-point, away from Γ, VASP relaxed eleven defect structures with PBEsol, and then, with r²SCAN+rVV10, the best at each charge that the defect held. A relaxation stops, often at its first step in the second functional, once it is predicted to gain under 4 meV more in the first or 8 meV in the second, and that gain is counted. One that runs out of steps may have up to 50 meV left. The size correction (after Kumagai and Oba) uses a static permittivity of 3.0 to 4.1 by axis. Of three sites it is on the one that is lowest at a charge of +1, by 0.67 and 0.92 eV in PBEsol. Its other charges were started only there, and on another site its levels may differ.", "VASP then ran DD-RSH-CAM on three of the defect's structures and on the perfect cell, with the atoms held. Those are the states that were stable in r²SCAN or might become so, and the hybrid hasn't tested any other charge. The valence-band top is the perfect cell's highest level, moved by r²SCAN's step from its k-point to the true top, and the gap of 5.8 eV is DD-RSH-CAM's by our DFT code. DD-RSH-CAM's share of exact exchange falls from 100% at short range to 33% at long range, which is the inverse of the crystal's electronic permittivity, and is half way between at 0.4 Å.", "As the Fermi level rises through the gap, the defect's charge seems to go from +1 to 0, then −1. (+1/0) lies 0.57 eV above the valence-band top and 5.26 eV below the conduction-band bottom. (0/−1) lies 4.31 eV above the valence-band top and 1.53 eV below the conduction-band bottom.", "Counting from the valence-band top, the study from r²SCAN+rVV10's energies, in HSE06's gap of 4.0 eV, has (+1/0) at 0.08 eV; (0/−1) at 2.84 eV. That puts (+1/0) 3.91 eV and (0/−1) 1.15 eV below HSE06's conduction-band bottom.", "At a charge of +1, one F atom nearby moves 1.6 Å, to lie between two empty sites, and then has 1 C at 1.33 Å, while 3 other F atoms move 0.8 to 1.3 Å. At a charge of 0, with one unpaired electron and 68% of the atoms' spin on one C, its nearest C (at first 1.35 Å away) moves by under 0.05 Å on average. At a charge of −1, its nearest C (at first 1.35 Å away) moves about 0.2 Å inwards.", "At a charge of +1, DD-RSH-CAM leaves a force of 2.5 eV/Å, net of any in the perfect cell, on an atom, so that state might gain up to some tenths of an eV by relaxing.", "The study in r²SCAN has these doubts, which the hybrid hasn't tested. A separate search, for the crystal's doping limits, found this defect lower, with a formation energy at the valence-band top of 4.02 eV at a charge of −1, though perhaps on another site. So a stable charge or a level may be missing or wrong here."]}, "run_times": {"this_property": ["Our DFT code, r²SCAN DFPT permittivity and Born charges with their ground state (24 atoms, 32 k-points, further k-points of its own for the field's response): 15 s on 16 vCPUs (AMD EPYC).", "Our DFT code, RPA@r²SCAN dielectric matrix at one q-point with its ground state (24 atoms, 2 k-points, 1,256 empty bands, 150 eV screening cutoff): 26 s on 16 vCPUs (AMD EPYC).", "Our DFT code, DD-RSH-CAM single point (24 atoms, 16 k-points): 43 s on 16 vCPUs (AMD EPYC).", "Our DFT code, DD-RSH-CAM's screened stand-in single point with band energies (24 atoms, 16 k-points, bands at 2 k-points): 63 s on 16 vCPUs (AMD EPYC).", "Our DFT code, r²SCAN single point, 2 runs (24 atoms): 12 s (32 k-points) and 21 s (128 k-points) on 4 vCPUs (AMD EPYC).", "Our DFT code, r²SCAN single point with band energies (24 atoms, 32 k-points, bands at 56 k-points): 11 s on 16 vCPUs (AMD EPYC).", "Our DFT code, r²SCAN single point with band energies, 2 runs (24 atoms, 32 k-points): 14 s (bands at 15 k-points) and 16 s (bands at 21 k-points) on 4 vCPUs (AMD EPYC).", "Our DFT code, HSE06 single point with band energies (24 atoms, 16 k-points, bands at 2 k-points): 45 s on 16 vCPUs (AMD EPYC).", "Our DFT code, r²SCAN single point with band energies (24 atoms, 64 k-points, bands at 4 k-points): 19 s on 4 vCPUs (AMD EPYC).", "Our DFT code, r²SCAN DFPT Γ-point phonons, permittivity and Born charges with their ground state (24 atoms, 32 k-points, further k-points of its own for the field's response): 47 s on 16 vCPUs (AMD EPYC).", "pydefect, finite-size charge corrections, 12 runs: 2 to 3 s each on 4 vCPUs (AMD EPYC), summing to 26 s.", "Its runs, timed or not, include those on the perfect crystal, and the semilocal search for the defect's structures."]}}